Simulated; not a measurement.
{"formula": "LiCuF4", "space_group": "C2/m", "property": "refractive index and optical absorption", "method": {"name": "r²SCAN by independent particles, moved to HSE06's gap, without excitons, local fields, phonons or spin–orbit coupling", "program": "dft"}, "notes": ["The onsets share the error of HSE06's gap. In our one test on a compound with trivalent Cu, Ag or Au, the mixed-valent AgO, HSE06's gap was a few tenths of an eV narrower than the measured one, though it often overstates other metals' gaps between d levels.", "Coordinates of k are in the reciprocal axes of the conventional cell.", "The remaining notes are on the crystal's structure and ground state.", "In our tests on oxides and fluorides of Cu or Ag that is beyond divalent, the gap in r²SCAN was typically 45 to 65% narrower than HSE06's, which may itself be too wide."], "caution": "Some of these results are doubtful; see the notes after them.", "structure": {"cell": {"a": 6.611, "b": 6.051, "c": 3.239, "beta": 98.61}, "sites": [["Li", "2a", 0, 0, 0], ["Cu", "2d", 0, 0.5, 0.5], ["F", "4h", 0, 0.2086, 0.5], ["F", "4i", 0.3038, 0, 0.0669]], "relaxed_in": "r²SCAN", "starting_structure": "a calculated one from the Alexandria database"}, "values": {"refractive_index_at_long_wavelengths": 1.68, "electronic_permittivity": 2.82, "refractive_index_at_589_nm": 1.73, "refractive_index_at_589_nm_by_polarisation": {"at 34° from a": 1.43, "at 43° from c": 1.86, "along b": 1.86}, "birefringence_at_long_wavelengths": 0.384, "birefringence_at_589_nm": 0.433, "abbe_number": 18, "onset_of_direct_absorption_at_1_per_μm_eV": 3.51, "onset_above_band_gap_eV": 0.25, "onset_of_direct_absorption_at_10_per_μm_eV": 4.03, "direct_absorption_at_589_nm_per_μm": 0, "efficiency_of_an_ideal_solar_cell_0.5_μm_thick_by_direct_absorption_percent": 1.1}, "ground_state": {"method": "r²SCAN", "program": "dft", "energy_above_hull_meV_per_atom": 57, "magnetic_order": "none"}, "notes_on_the_results": {"notes": ["The shift to HSE06's gap, of 2.28 eV, is probably set by d or f levels. It would then be false for the other transitions, and this spectrum far from the real one.", "Every transition is moved up by 2.28 eV, which makes the least direct gap 3.50 eV, as in HSE06. The band gap in HSE06 is 3.26 eV, and without phonons nothing is absorbed between the two.", "The transition across r²SCAN's least direct gap, at a point near k = (0.67, 0, 0.09), is weak: its Kane energy 2|p|²/m is 0.02 eV, as a mean over polarisations. The first transition at that point whose mean Kane energy is 1 eV or more lies 3.02 eV higher.", "Some polarisation reaches 1 per μm at 3.50 eV, and at 3.66 eV all of them do, a spread of 0.16 eV. The first polarisation lies at 23° from c and the last at 21° from a, 79° apart.", "Up to 10 eV, the mean ε₂, smoothed by 0.1 eV, has peaks of 0.91 at 4.0 eV, 4.4 at 5.3 eV and 5.3 at 6.8 eV.", "The shift exceeds the gap that it corrects, so the strength of the absorption near the edge is uncertain.", "If this gap lies between the filled and the empty d levels of Cu, HSE06 may overstate it, since in pyrite it sets such levels over 1 eV farther apart than GW does (Zhang and Jiang, 2021, Front. Chem. 9, 747972). The onsets would then be too high, and the index too low.", "In hindsight, the test on AgO probably shows no error of HSE06's.", "The remaining notes are on the crystal's structure and ground state.", "The crystal lies 57 meV per atom above another structure of this formula, one from the Materials Project in space group P2_1/c."], "on_the_method": {"known_error": "In our test on pyrite, in which so large a shift was set by d levels, this method put the edge of absorption over 1 eV too high."}}, "run_times": {"this_property": ["HSE06 single point with band energies (6 atoms, 250 k-points, bands at 10 k-points): 17 s on 16 vCPUs (Intel Xeon).", "r²SCAN single point with independent-particle optics (6 atoms, 512 k-points, 41 bands, k·p interpolation between the k-points): 74 s on 4 vCPUs (Intel Xeon).", "r²SCAN single point with independent-particle optics (6 atoms, 512 k-points, 1 k-point for the optics, 9 empty bands): 36 s on 4 vCPUs (Intel Xeon).", "Together these used 12 vCPU-minutes."]}}